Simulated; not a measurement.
{"formula": "Ca3C3Se", "space_group": "P-6m2", "property": "Seebeck coefficient against doping and temperature", "of": {"carriers": "holes"}, "method": {"name": "Boltzmann equation at a constant relaxation time, on HSE06's bands with spin–orbit coupling, as our own script fitted them to its levels and r²SCAN's", "program": "The DFT code and BoltzTraP2 26.3.1", "known_error": "In our only tests with gaps over 1 eV in r²SCAN, on three oxides and TiCoSb, whose gaps reach 2.2 eV, it fell short of all 14 measured coefficients, typically by a third. Our checks add no k-points between the lines that a note describes, so a value can occasionally be off by several times what they show, above all where many bands cross near an edge, as in a supercell."}, "notes": ["Each mass is that of one parabolic band with as many holes and the same conductivity or Seebeck coefficient.", "The values without an axis are for grains of all orientations side by side.", "While one sign of carrier conducts, the coefficient depends on how the relaxation time changes with energy, and not on its length. The second set of values has scattering in proportion to the density of states, which in doped crystals missed measurements by more, nearly always falling short, and sometimes had the wrong sign.", "The highest power factor is sought among the dopings of 10¹⁷ to 10²¹ per cm³ that give the coefficient the carriers' own sign, and leave the Fermi level within 0.5 eV of the gap.", "Doping only moves the Fermi level in the static crystal's bands, which is crude at 10²¹ per cm³. Phonon drag and polarons are left out, and whether the crystal can be so doped or so heated isn't calculated.", "The remaining notes are on the crystal's structure and ground state.", "The gap in r²SCAN is typically 20 to 30% too narrow, by our tests."], "structure": {"cell": {"a": 4.076, "c": 9.236}, "sites": [["Ca", "1a", 0, 0, 0], ["Ca", "2h", "1/3", "2/3", 0.3053], ["C", "1e", "2/3", "1/3", 0], ["C", "2i", "2/3", "1/3", 0.1439], ["Se", "1b", 0, 0, 0.5]], "relaxed_in": "r²SCAN", "starting_structure": "a calculated one from the Open Quantum Materials Database"}, "values": {"net_doping_per_cm3": [1e+18, 1e+19, 1e+20, 1e+21], "seebeck_coefficient_microvolt_per_K": {"300 K": [476, 286, 134, 38], "600 K": [597, 401, 216, 76], "900 K": [661, 463, 271, 109]}, "seebeck_coefficient_with_scattering_by_density_of_states_microvolt_per_K": {"300 K": [390, 200, 68, -2], "600 K": [505, 310, 135, 19], "900 K": [573, 376, 188, 43]}, "seebeck_coefficient_by_axis_microvolt_per_K": {"a": {"300 K": [477, 288, 138, 48], "600 K": [607, 410, 227, 89], "900 K": [675, 478, 286, 123]}, "c": {"300 K": [475, 283, 125, -2], "600 K": [575, 378, 189, 12], "900 K": [619, 421, 225, 34]}}, "conductivity_over_relaxation_time_1e18_per_ohm_m_s": {"300 K": [0.036, 0.35, 3.2, 22], "600 K": [0.03, 0.3, 2.8, 20], "900 K": [0.025, 0.25, 2.4, 18]}, "conductivity_over_relaxation_time_by_axis_1e18_per_ohm_m_s": {"a": {"300 K": [0.036, 0.36, 3.3, 26], "600 K": [0.032, 0.32, 3.1, 25], "900 K": [0.028, 0.28, 2.8, 23]}, "c": {"300 K": [0.034, 0.34, 3.0, 13], "600 K": [0.027, 0.26, 2.4, 11], "900 K": [0.019, 0.19, 1.8, 8.8]}}, "undoped_seebeck_coefficient_microvolt_per_K": {"900 K": 32}, "undoped_seebeck_coefficient_with_scattering_by_density_of_states_microvolt_per_K": {"900 K": 727}, "undoped_seebeck_coefficient_by_axis_microvolt_per_K": {"a": {"900 K": 614}, "c": {"900 K": -608}}, "undoped_conductivity_over_relaxation_time_1e18_per_ohm_m_s": {"900 K": 8.5e-05}, "undoped_conductivity_over_relaxation_time_by_axis_1e18_per_ohm_m_s": {"a": {"900 K": 6.7e-05}, "c": {"900 K": 0.00012}}, "undoped_carriers_of_each_sign_per_cm3": {"900 K": 1800000000000000.0}, "fermi_level_below_the_valence_band_top_eV": {"300 K": [-0.07, -0.01, 0.08, 0.27], "600 K": [-0.22, -0.1, 0.04, 0.25], "900 K": [-0.39, -0.21, -0.02, 0.23]}, "conductivity_mass_in_electron_masses": {"300 K": [0.79, 0.8, 0.88, 1.3], "600 K": [0.94, 0.94, 0.99, 1.4], "900 K": [1.1, 1.1, 1.2, 1.5]}, "seebeck_mass_in_electron_masses": {"300 K": [0.88, 0.91, 1.1, 1.3], "600 K": [1.1, 1.1, 1.2, 1.3], "900 K": [1.2, 1.2, 1.2, 1.3]}, "highest_power_factor_over_relaxation_time_1e10_W_per_m_K2_s": {"300 K": 5.9, "600 K": 16, "900 K": 24}, "doping_at_that_power_factor_per_cm3": {"300 K": 2e+20, "600 K": 3e+20, "900 K": 4e+20}, "seebeck_coefficient_at_that_power_factor_microvolt_per_K": {"300 K": 110, "600 K": 145, "900 K": 159}, "gap_of_these_bands_eV": 1.9}, "ground_state": {"method": "r²SCAN", "program": "dft", "energy_above_hull_meV_per_atom": 95, "magnetic_order": "none"}, "notes_on_the_results": {"notes": ["The bands are r²SCAN's, corrected by a fit to HSE06's own levels at 42 k-points. Near the edges the fit misses a point that is left out of it by about 1 meV, on average.", "The bands have a gap of 1.90 eV, against a gap of 1.42 eV in r²SCAN with spin–orbit coupling.", "Within 0.3 eV of their top, the valence bands have maxima at A (one valley) and at A (one valley, 0.06 eV lower). Valleys with a barrier of under 15 meV between them count as one. Where two bands cross, the interpolation can make the crossing look like a valley.", "The sums count the calculated bands' states within 1.2 eV of the band edges, with BoltzTraP2's limit on the Fermi function's argument (fd._FD_XMAX) set to 60. For the second set, our script finds the mean squared velocity at each energy in bins of 0.005 meV, on up to eight randomly shifted k-meshes.", "BoltzTraP2 interpolated the bands from 495 k-points that symmetry leaves distinct, and misses further points near the edges by about 1 meV. The crystal's lattice planes lie up to 9.2 Å apart, so each k-point near a band edge was put on a line of 16 across the zone, at right angles to those planes. As a check, the sums were repeated with lines of half as many, and with a Fourier series that is smoother from one line to the next, each time with other random shifts. That changes the given tables of Seebeck coefficients and conductivities by 1% or less, with a coefficient's size taken as at least 86 μV/K and at most 500.", "The undoped values hang on the gap, and the coefficient above all on the assumption that electrons and holes have the same relaxation time. At 900 K they hold only for a perfect crystal, since a real one's defects can outnumber so few carriers. At 300 and 600 K so few carriers cross the gap that they aren't given."]}, "run_times": {"this_property": ["r²SCAN+SOC single point with band energies, 3 runs (7 atoms, 108 k-points): from 9 s (bands at 36 k-points) to 16 s (bands at 109 k-points) on 16 vCPUs (AMD EPYC), summing to 37 s.", "r²SCAN+SOC single point with band energies, 2 runs (7 atoms, 108 k-points): 8 s (bands at 7 k-points) and 9 s (bands at 10 k-points) on 4 vCPUs (AMD EPYC).", "Gaussian-process model of a hybrid's correction to the bands, 3 runs: 1 to 2 s each on 4 vCPUs (Intel Xeon), summing to 4 s.", "HSE06+SOC single point with band energies, 2 runs (7 atoms, 75 k-points, light settings): 89 s (bands at 18 k-points) and 2.2 min (bands at 14 k-points) on 16 vCPUs.", "r²SCAN+SOC single point with band energies, 2 runs (7 atoms, 108 k-points, bands at 175 k-points): 31 to 57 s each on 16 vCPUs (Intel Xeon).", "BoltzTraP2, band interpolation and Boltzmann transport, 3 runs (7 atoms, 10 bands): from 18 s to 21 s (both of those: 495 irreducible k-points) on 4 vCPUs (AMD EPYC), summing to 58 s.", "BoltzTraP2, band interpolation and search for valleys (7 atoms, 10 bands, 151 irreducible k-points): 4 s on 4 vCPUs (AMD EPYC).", "Together these used 99 vCPU-minutes."]}}